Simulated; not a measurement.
{"material": "amorphous As₃₆Ge₁₃Te₅₁", "family": "chalcogenide glasses", "design": {"Ge": 13, "As": 36, "Sb": 0, "Si": 0, "Ga": 0, "chalcogens": {"Te": 100}}, "nominal_atomic_percent": {"As": 36, "Ge": 13, "Te": 51.0}, "method": "A learned potential (a NEP fitted to r²SCAN-D3) cooled 16 melts of about 400 atoms from 1400 K at 0.5 K/ps in LAMMPS. The melts were cooled under 0.1 GPa, which was then released. The densities and neighbours are the potential's, at 300 K, over the 16 that stayed amorphous. The mean coordination counts an atom's neighbours, which lie within 1.18 times the sum of the covalent radii. The neighbours are counted in the same way. The rest are means over small cells, which the potential quenched faster. r²SCAN-D3 in the DFT code relaxed the atoms without spin, in a cell whose volume the potential had set, and HSE06 was run on the result. A gap lies between a cell's highest filled and lowest empty levels at Γ. The gap without tail states leaves about four orbitals per hundred atoms out of each band. The formation energy is from the elements' crystals, with no correction. The quench is many orders of magnitude faster than any real melt's, and the glass has no hydrogen or pores, so a deposited film may be denser or lighter. This composition may crystallise or unmix when it is really melted. In tests r²SCAN-D3 lowered the potential's resting cells by 20 to 75 meV/atom, so the potential's structures are approximate.", "check_against_measurements": {"summary": "This method's density was compared with 44 bulk chalcogenide glasses. It was 5% low on average and 12% low at worst, and a change between any two was off by 4.4% (root mean square). Between like glasses of one series it did no better than keeping the volume of an atom constant. The error follows the composition, for a reason that is unchecked. Ge–As–Se glasses with at most 25% Ge and at least 60% Se were 6 to 10% too light and GeS₂ 12%, while selenides with 33 to 40% Ge were within 2%, glasses with Ga within about 3%, and tellurides 0 to 5% too light. The number density is the same quantity over the known mean mass, so it has the same errors. No deposited film was compared, and nor was any gap, formation energy or coordination number.", "properties": {"density": {"bar": "met", "least_change_taken_as_resolved": "13%"}, "number density": {"bar": "met", "least_change_taken_as_resolved": "13%"}}}, "density_g_per_cm3": {"mean": 5.19, "standard_error": 0.009}, "atoms_per_nm3": {"mean": 30.798, "standard_error": 0.053}, "mean_coordination": {"mean": 2.7, "standard_error": 0.005}, "formation_energy_ev_per_atom": {"mean": 0.092, "standard_error": 0.002}, "r2scan_gap_ev": {"mean": 0.59, "standard_error": 0.049}, "r2scan_gap_without_tail_states_ev": {"mean": 1.051, "standard_error": 0.032}, "hse06_gap_ev": {"mean": 0.851, "standard_error": 0.058}, "hse06_gap_without_tail_states_ev": {"mean": 1.383, "standard_error": 0.042}, "each_glass_density_g_per_cm3": [5.237, 5.201, 5.19, 5.186, 5.224, 5.22, 5.14, 5.269, 5.183, 5.192, 5.187, 5.154, 5.131, 5.178, 5.201, 5.152], "neighbours": {"As": {"As": {"number": 1.396, "distance_angstrom": 2.515}, "Ge": {"number": 0.384, "distance_angstrom": 2.496}, "Te": {"number": 1.268, "distance_angstrom": 2.672}}, "Ge": {"As": {"number": 1.064, "distance_angstrom": 2.496}, "Ge": {"number": 0.111, "distance_angstrom": 2.509}, "Te": {"number": 2.78, "distance_angstrom": 2.646}}, "Te": {"As": {"number": 0.895, "distance_angstrom": 2.672}, "Ge": {"number": 0.709, "distance_angstrom": 2.646}, "Te": {"number": 0.53, "distance_angstrom": 2.889}}}, "small_cells": {"asked": 6, "relaxed": 6, "with_hse06": 6, "whose_relaxation_ended_early": 0, "with_crystalline_order": 0}, "run_times": ["a learned potential's quench at 0.5 K/ps in LAMMPS, 4 melts to a run, 4 runs (400 atoms): 5,822 to 5,926 s each on 4 vCPUs (AMD EPYC).", "a learned potential's quench of 6 small cells in LAMMPS (78 atoms): 181 s on 4 vCPUs (AMD EPYC).", "r²SCAN-D3 relaxation, 6 runs (78 to 83 atoms): 235 to 679 s each on 16 vCPUs (Intel Xeon).", "r²SCAN-D3 single point, 6 runs (78 to 83 atoms): 12 to 25 s each on 16 vCPUs (Intel Xeon).", "HSE06 single point, 6 runs (78 to 83 atoms): 36 to 82 s each on 16 vCPUs (Intel Xeon)."]}